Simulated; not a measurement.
{"formula": "ZnS", "space_group": "P3m1", "property": "surface energy and band edges", "of": {"face": "(1 0 -1 0)", "terminations": ["half a plane of Zn2S2, with Zn3S3 at 1.10 Å beneath it as cut", "half a plane of Zn2S2, with Zn3S3 at 1.10 Å beneath it as cut"]}, "method": {"name": "r²SCAN on a slab", "program": "dft"}, "notes": ["The cut leaves half of one plane on each side, and a face that ends in a whole plane can have very different values.", "The cut breaks 10.5 Zn–S (2.33 to 2.34 Å) bonds per nm², for the two new faces together.", "The slab's two sides end in the same planes, but their atoms may lie differently, so its energy and stress are their means, and any pair of numbers has one for each.", "The slab is bare and stoichiometric. A learned potential (PET-OMat) chose its cut.", "The remaining notes are on the crystal's structure and ground state.", "The gap in r²SCAN is typically 20 to 30% too narrow, by our tests."], "caution": "Some of these results are doubtful; see the notes after them.", "structure": {"cell": {"a": 3.81, "c": 24.91}, "sites": [["Zn", "1a", 0, 0, 0], ["Zn", "1a", 0, 0, 0.2504], ["Zn", "1a", 0, 0, 0.6253], ["Zn", "1b", "1/3", "2/3", 0.1251], ["Zn", "1b", "1/3", "2/3", 0.3755], ["Zn", "1b", "1/3", "2/3", 0.7502], ["Zn", "1c", "2/3", "1/3", 0.5004], ["Zn", "1c", "2/3", "1/3", 0.8751], ["S", "1a", 0, 0, 0.0937], ["S", "1a", 0, 0, 0.3442], ["S", "1a", 0, 0, 0.719], ["S", "1b", "1/3", "2/3", 0.2189], ["S", "1b", "1/3", "2/3", 0.4691], ["S", "1b", "1/3", "2/3", 0.8439], ["S", "1c", "2/3", "1/3", 0.594], ["S", "1c", "2/3", "1/3", 0.9688]], "relaxed_in": "r²SCAN", "starting_structure": "a calculated one from the Materials Project", "slab": {"atoms": 96, "thickness_A": 19.8, "surface_cell": {"a": 3.81, "b": 24.91, "gamma": 90.0}}}, "values": {"mean_surface_energy_J_per_m2": null, "ionisation_energy_eV": null, "electron_affinity_eV": null}, "ground_state": {"method": "r²SCAN", "program": "dft", "energy_above_hull_meV_per_atom": 0, "magnetic_order": "none"}, "notes_on_the_results": {"notes": ["As cut, the slab has an electric field inside, from a polar cut or from charge that passes between its sides, and it wasn't relaxed. Another termination of this face needn't have one. Such a field tilts a slab's levels, and makes its energy depend on its thickness. So its figures are unreliable, and none is given as a value."], "on_the_method": {"known_error": "None applies, since it gives no value."}}, "run_times": {"this_property": ["The learned potential PET-OMat, first guess at the structure, which DFT may not use (16 atoms): 17 s on 4 vCPUs (AMD EPYC).", "The learned potential PET-OMat, screening and relaxations of candidate slabs, 5 runs (at most 128 atoms): from 46 s (1 face) to 11 min (15 faces) on 16 vCPUs, summing to 16 min.", "r²SCAN relaxation in a fixed cell, 5 runs (cell with vacuum): from 49 s (96 atoms, 3 k-points, 3 steps) to 6.7 min (144 atoms, 10 k-points, 5 steps) on 16 vCPUs (AMD EPYC), summing to 15 min.", "r²SCAN single point, 24 runs: from 31 s (96 atoms, 2 k-points, cell with vacuum) to 29 min (144 atoms, 27 k-points, cell with vacuum) on 16 vCPUs (AMD EPYC), summing to 2.8 h.", "r²SCAN single point, 5 runs (16 atoms): from 25 s (48 k-points) to 40 s (78 k-points) on 4 vCPUs (AMD EPYC), summing to 2.5 min.", "r²SCAN single point with band energies, 2 runs (144 atoms, cell with vacuum): 5.4 min (4 k-points, bands at 11 k-points) and 20 min (30 k-points, bands at 14 k-points) on 16 vCPUs (AMD EPYC).", "r²SCAN single point with band energies (16 atoms, 36 k-points, bands at 1 k-point): 11 s on 4 vCPUs (AMD EPYC).", "HSE06 single point (16 atoms, 36 k-points): 24 s on 16 vCPUs (AMD EPYC).", "HSE06 single point, 2 runs (96 atoms, cell with vacuum): 39 min (2 k-points) and 75 min (6 k-points) on 32 vCPUs.", "Together these used 121 vCPU-hours.", "These runs were for 8 cuts of its faces together."]}}